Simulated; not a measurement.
{"formula": "FrLa2F7", "space_group": "Cmmm", "property": "relaxed structure and formation energy", "method": {"name": "r²SCAN", "program": "dft", "known_error": "On oxides and halides in our tests, it missed measured formation enthalpies by 0.07 eV per atom and volumes by 1% on average."}, "notes": ["A learned potential took the relaxation's first steps, and DFT finished it. No distortion of lower symmetry was looked for, except any that an order of spins or orbitals brings, so the crystal may be unstable against one.", "The values with spin–orbit coupling rest on a further run, with no atom moved. All the others leave it out.", "The hull is built from a list of measured and predicted phases of these elements, in the same method. Most of those were relaxed by a learned potential and then loosely by DFT, which in a few left the potential's cell as it was.", "A label such as F1 counts that element's sites, in the structure's order.", "Our list of phases has no other structure of this formula, so none was compared.", "Nearly all the compounds of Fr from which the hull is built are copies of like elements' compounds, so a missing competing phase is likelier than usual.", "Francium has no stable isotope, so this crystal is radioactive.", "The gap of a halide in r²SCAN is typically 25 to 35% too narrow, by our tests."], "values": {"formation_energy_eV_per_atom": -4.118, "energy_above_hull_meV_per_atom": 51, "band_gap_eV": 6.88, "gap_is_direct": true, "least_direct_gap_eV": 6.88, "density_g_per_cm3": 4.91, "volume_Å3_per_atom": 21.45, "magnetic_order": "none", "formation_energy_with_spin_orbit_eV_per_atom": -4.118, "band_gap_with_spin_orbit_eV": 6.83, "least_direct_gap_with_spin_orbit_eV": 6.83, "dimensions_of_bonding": 3, "is_polar": false, "nearest_neighbours_Å": {"La–F": 2.35, "Fr–F": 3.28}, "neighbours": {"Fr": "10 F (8 at 3.28 and 2 at 3.53 Å)", "La": "7 F (3 at 2.35, 2 at 2.40 and 2 at 2.42 Å) [LaF₇ pentagonal bipyramid]", "F1": "2 La at 2.35 Å (180° apart)", "F2": "2 La at 2.35 Å (169° apart) and 1 Fr at 3.53 Å", "F3": "2 La at 2.40 and 2.42 Å (113° apart) and 2 Fr at 3.28 Å"}, "lowest_mixture_of_other_formulas": [{"formula": "FrLaF4", "space_group": "Pnma", "share_of_atoms": 0.6, "formation_energy_eV_per_atom": -3.943, "structure_is_by_analogy": true}, {"formula": "LaF3", "space_group": "P-3c1", "share_of_atoms": 0.4, "formation_energy_eV_per_atom": -4.508, "structure_is_from": "the Materials Project"}], "energy_above_that_mixture_meV_per_atom": 51}, "structure": {"cell": {"a": 7.509, "b": 12.205, "c": 4.682}, "sites": [["Fr", "2a", 0, 0, 0], ["La", "4j", 0, 0.3073, 0.5], ["F", "2c", 0.5, 0, 0.5], ["F", "4i", 0, 0.2889, 0], ["F", "8q", 0.1892, 0.1472, 0.5]], "relaxed_in": "r²SCAN", "before_relaxation": {"source": "a guess, made by putting other elements into another crystal's structure, with its cell estimated from like compounds, by learned potentials and a fit to DFT's volumes", "space_group": "Cmmm", "cell": {"a": 7.549, "b": 12.153, "c": 4.698}, "sites": [["Fr", "2a", 0, 0, 0], ["La", "4j", 0, 0.3057, 0.5], ["F", "2c", 0.5, 0, 0.5], ["F", "4i", 0, 0.2813, 0], ["F", "8q", 0.1898, 0.1448, 0.5]]}}, "notes_on_the_results": {"notes": ["Through its 7 F, La shares edges with 2 La, and corners with 3 La. That count leaves out Fr.", "The formation energy is relative to bcc Fr (a calculated form, as the solid has never been made), double hcp La and F₂ molecules.", "The relaxed crystal is itself among the listed phases, one built by analogy with a form of CsLa₂F₇.", "No moments survive from a start with parallel spins.", "The band gap is direct, at Γ."]}, "run_times": {"relaxation_and_ground_state": ["The learned potential PET-MAD, first guess at the structure, which DFT may not use (10 atoms): 10 s on 4 vCPUs (AMD EPYC).", "r²SCAN single point, 3 runs (10 atoms): from 10 s (32 k-points) to 29 s (54 k-points, spin-polarised) on 4 vCPUs (Intel Xeon), summing to 66 s.", "r²SCAN relaxation (10 atoms, 54 k-points, 7 steps): 49 s on 4 vCPUs (Intel Xeon).", "r²SCAN single point with band energies, 2 runs (10 atoms, 54 k-points): 10 s (bands at 9 k-points) and 38 s (bands at 69 k-points) on 4 vCPUs (Intel Xeon).", "r²SCAN+SOC single point with band energies (10 atoms, 32 k-points, bands at 10 k-points): 31 s on 16 vCPUs (Intel Xeon).", "Together these used 20 vCPU-minutes."]}}